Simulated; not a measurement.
{"fragment": "CH3CHNHCH3", "formula": "C3H8N", "face": "Rh(111)", "about": "Part of a network of reactions for the thermal atomic layer deposition of Rh on itself. The slab was cut from the crystal at rev-vdW-DF2's lattice (a = 3.811 Å), and is 6.6 Å thick, with its lowest 50% of atoms held. In rev-vdW-DF2's tests of this slab with Cl, CO and an adatom, a finer k-mesh than the energies' moved an energy of adsorption by up to 0.01 eV (0.6%), a wider cell (where the site was the same) by 0.04 eV (2.1%), and more held layers by 0.06 eV (3.0%), where the percentages are of those energies' mean size. The clean slab has no moment in rev-vdW-DF2, but r²SCAN+rVV10 has a magnetic state that is 3 meV an atom lower, which isn't used.", "method": "Plane-wave PAW DFT. rev-vdW-DF2 made the structures and vibrations, from starts that learned potentials proposed, and r²SCAN+rVV10, optB88-vdW and RPBE are single points on those structures. optB88-vdW is close kin to rev-vdW-DF2, so their agreement shows little, and RPBE has no dispersion, so it binds large fragments too weakly. A star marks what is adsorbed. Each fragment is alone in its cell on a clean face, where a film that grows is crowded and rough. Energies are electronic, with no zero-point energy unless they say so. The slab is Rh64, with its lowest 32 atoms held, in a cell of 1.01 nm² by 25 Å, with a dipole correction. Its k-mesh is 2×2 shifted for structures and 3×3 shifted for energies, which are extrapolated from a Gaussian smearing of 0.2 eV. Each energy had a search for lower electronic states. rev-vdW-DF2's also tested for a magnet, and the other methods have spin only where it found one. Free molecules and solids were relaxed in rev-vdW-DF2 too, in cells and meshes of their own, and each method has one cutoff for them and the slab. Atoms count as bonded within 1.22 times the sum of their covalent radii plus 0.1 Å, and hollows of different stacking aren't told apart. Wavenumbers are with the slab held still, so by the reduced mass the stretch of a bond to one of its atoms is too low, by up to about half where that atom is much the lighter.", "search": "The learned potential PET-MAD relaxed 112 starts, which were made by docking it at random sites. It then tried 64 changes to the lowest. Another learned potential relaxed 144 more starts. DFT relaxed 2 of the proposed structures.", "known_errors": ["Against 9 binding energies of H, O and small molecules on Ru, Rh and Ir, derived from measurements, the mean absolute error was 0.33 eV (29% of the mean size) in rev-vdW-DF2, 0.49 (43%) in r²SCAN+rVV10, 0.33 (29%) in optB88-vdW and 0.29 (25%) in RPBE. In rev-vdW-DF2, all of them were too strong. RPBE's error is mostly that of NH₃ and two alkanes, which it binds too weakly or not at all. In rev-vdW-DF2, 7 differences between them of over 0.2 eV (0.61 on average) were 25% off, and 100% had the right sign. So rev-vdW-DF2 missed our pass mark (0.2 eV and 25%, with differences under 50% off and 85% right in sign). Trends between faces are barely tested. No measured case had a halogen, a precursor or a large ligand, or was on Mo or a compound.", "A random 75 early fragments were searched again, about three times as hard and from another seed. In rev-vdW-DF2 that found a state over 0.1 eV lower (3% of a mean formation energy) in 6 of them, by at most 0.8 eV. The larger ones among them had had about 50 to 65 starts on PET-MAD, where later ones have 112."], "formation_energy_eV": {"reaction": "3 CH4(g) + NH3(g) → CH3CHNHCH3* + 3.5 H2(g)", "rev-vdW-DF2": 1.31, "r²SCAN+rVV10": 1.42, "optB88-vdW": 1.27, "RPBE": 2.98, "range": "1.71 eV, 98% of their mean size (0.15 eV without RPBE)", "signs": "agree"}, "in_rev-vdW-DF2": {"bonded": "C to 1 Rh; N to 1 Rh", "bonds_to_the_slab_Å": {"C5–Rh(s)": [2.1], "N7–Rh(s)": [2.12]}, "own_bonds_Å": {"C1–C5": 1.52, "C5–N7": 1.48, "N7–C9": 1.48}, "bader_charge_e": 0.06, "bader_charges_e": {"C1": 0.01, "C5": 0.19, "N7": -0.93, "C9": 0.3}, "work_function_eV": {"clean": 5.43, "with_it": 4.33}, "d_band_centre_of_the_bonded_atoms_when_clean_eV": -1.77, "largest_move_of_a_slab_atom_Å": 0.14, "wavenumbers_cm-1": "52 80 120 202 219 242 247 289 327 494 565 786 898 935 987 1021 1036 1066 1127 1176 1294 1345 1383 1395 1414 1424 1431 1435 2879 2918 2933 2954 2997 3015 3033 3307", "poses_and_their_eV_above_it_on_the_structures_mesh": [["C to 1 Rh; N to 1 Rh", 0.0], ["C to 1 Rh; N to 1 Rh", 0.11]], "structure_Å": "C1 0.00 0.00 3.05; H2 -0.69 -0.85 3.02; H3 0.06 0.36 4.10; H4 0.99 -0.37 2.75; C5 -0.49 1.11 2.13; H6 -1.49 1.46 2.42; N7 0.42 2.28 2.14; H8 1.37 1.97 2.37; C9 0.02 3.37 3.07; H10 -0.06 2.98 4.10; H11 0.76 4.17 3.02; H12 -0.96 3.77 2.74; Rh(s) -0.69 0.50 0.13; Rh(s) 0.64 2.80 0.10"}, "run_times": ["a search for a fragment's poses with the learned potential PET-MAD (76 atoms): 404 s on 16 vCPUs (Intel Xeon).", "relaxations with a learned potential, and not DFT (76 atoms): 22 s on one shared H100.", "rev-vdW-DF2 relaxation of a slab, 3 runs (64 to 76 atoms): 27 to 170 s each on 16 vCPUs (AMD EPYC, Intel Xeon).", "rev-vdW-DF2 single point on a slab, with a search for lower electronic states, 3 runs (64 to 76 atoms): 18 to 416 s each on 16 vCPUs (AMD EPYC, Intel Xeon).", "r²SCAN+rVV10 single point on a slab, with a search for lower electronic states, 2 runs (64 to 76 atoms): 101 to 166 s each on 16 vCPUs (AMD EPYC).", "optB88-vdW single point on a slab, with a search for lower electronic states, 2 runs (64 to 76 atoms): 40 to 91 s each on 16 vCPUs (AMD EPYC).", "RPBE single point on a slab, with a search for lower electronic states, 2 runs (64 to 76 atoms): 29 to 78 s each on 16 vCPUs (AMD EPYC, Intel Xeon).", "rev-vdW-DF2 force constants of an adsorbate by finite differences in the DFT code, 2 runs (76 atoms): 750 to 833 s each on 16 vCPUs (AMD EPYC, Intel Xeon)."]}